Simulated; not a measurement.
{"formula": "LaBi2Cu2O4Te2", "space_group": "I4/mmm", "property": "optical response and colour of a metal", "method": {"name": "r²SCAN+rVV10", "program": "dft", "known_error": "In our tests on 21 metals, its reflectance near 633 nm missed the measured one by 4 percentage points in the median, but by 19 to 28 in copper, TiN and AuAl₂, and in an earlier test by 38 in VN."}, "notes": ["The spectrum is that of independent particles, without local fields or spin–orbit coupling. The free electrons' damping isn't calculated, but taken as 0.1 eV. The transitions between bands are smeared by 0.1 eV, and their lifetimes, which would smooth peaks and dips, are left out.", "A reflectance is a flat surface's at normal incidence, and the colour is that of its mirror reflection in daylight. They and ε are means over polarisations. The film is free-standing and has that mean ε, and the sunlight is AM1.5G. The sphere is far smaller than the wavelength, and a value for a range is a mean over photon energy.", "Local fields would change ε most for light polarised perpendicular to its layers. r²SCAN+rVV10 misplaces the f levels of La, so the transitions from or to them are unreliable.", "The lowest plasmon is taken as the first energy at which ε₁ rises through zero with an ε₂ under 2, or under 5 if that zero is sharp. The strongest peak of energy loss can lie far higher."], "structure": {"cell": {"a": 3.977, "c": 26.357}, "sites": [["La", "2a", 0, 0, 0], ["Bi", "4e", 0, 0, 0.4029], ["Cu", "4d", 0, 0.5, 0.25], ["O", "8g", 0, 0.5, 0.0572], ["Te", "4e", 0, 0, 0.1865]], "relaxed_in": "r²SCAN+rVV10", "starting_structure": "a calculated one from the Open Quantum Materials Database"}, "values": {"unscreened_plasma_energy_of_free_electrons_eV": 2.53, "least_unscreened_plasma_energy_over_polarisations_eV": 0.37, "polarisation_of_plasmon_and_onset": "across c", "lowest_plasmon_eV": 1.37, "interband_onset_eV": null, "width_of_clear_window_above_plasmon_eV": 0.36, "reflectance_percent": {"450 nm": 27, "550 nm": 27, "633 nm": 25, "650 nm": 24}, "permittivity_at_633_nm": {"ε1": 7.9, "ε2": 3.0}, "interband_ε2": {"0.5 eV": 3.5, "0.75 eV": 3.7, "1 eV": 6.6, "1.25 eV": 3.1, "1.5 eV": 1.7, "2 eV": 3.2, "3 eV": 4.9, "5 eV": 8.0}, "colour_CIELAB": {"L*": 59, "a*": -2, "b*": -1, "C*": 2}, "sunlight_absorbed_by_an_opaque_piece_percent": 69, "daylight_through_a_10_nm_film_percent": 60, "width_of_hyperbolic_range_eV": 0.43, "absorption_of_a_small_sphere_in_water_um2_per_um3": {"400 to 700 nm": 8.0, "700 to 1350 nm": 9.0}, "mean_interband_ε2_from_800_to_2500_nm": 3.8}, "ground_state": {"method": "r²SCAN+rVV10", "program": "dft", "energy_above_hull_meV_per_atom": 0, "magnetic_order": "none"}, "notes_on_the_results": {"notes": ["The free electrons' plasma energy is 2.53 eV (3.1 across c and 0.4 along c). The plasmon is given for light polarised across c, where the crystal conducts best. With the transitions between bands, the lowest plasmon lies at 1.37 eV, where that polarisation's ε₁ rises through zero and ε₂, with the free electrons' part, is 0.75. By axis, the lowest plasmons are: 1.37 eV across c and 4.64 eV along c.", "Up to 8 eV, the mean ε₂ of the transitions between bands has local peaks of 6.7 at 1.0 eV, 10 at 4.0 eV, 8.3 at 5.3 eV and 7.8 at 6.6 eV. For light polarised across c, the ε₂ of the transitions between bands is already over 1 at 0.3 eV, the lowest energy that is looked at, so no onset is given. But it falls under 1 higher up. Counting only energies below 5 eV, it stays there longest from 1.33 eV, and that stretch ends at 1.73 eV. It stays under 1 from the plasmon up to 1.73 eV, which is a clear window of 0.36 eV.", "At 633 nm, depending on the polarisation, it reflects 23% across c and 27% along c, a contrast of 4 points.", "Between 0.5 and 5 eV, a small sphere of it in water absorbs with its most prominent peak at 1.28 eV, where its cross-section for each volume is 31 μm² per μm³ and ε is −2.4 + 2.5i for the polarisation that absorbs most. The sphere's plasmon needs ε₁ near −3.5 and a small ε₂.", "From 0.3 eV, the lowest energy that is looked at, to 0.73 eV the crystal is hyperbolic: ε₁ is negative for one polarisation and positive for another, and in both larger in size than ε₂. The loss matters least at 0.41 eV, where ε is −46 + 19i across c and 11 + 1.2i along c. Its upper end is set by the negative ε₁, and just beyond it ε is −6.8 + 6.9i across c."]}, "run_times": {"this_property": ["r²SCAN+rVV10 single point with independent-particle optics (11 atoms, 288 k-points, 141 bands, k·p interpolation between the k-points): 83 s on 4 vCPUs (AMD EPYC)."]}}